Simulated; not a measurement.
{"formula": "YTaPt2Sn2", "space_group": "Pmn2_1", "property": "elastic stiffness", "method": {"name": "r²SCAN, from the stresses under strains of about 1% with the atoms relaxed, at 0 K", "program": "dft", "known_error": "In our tests of r²SCAN on semiconductors and insulators without moments, the bulk modulus was typically 6% from the measured one (167 crystals), and the shear modulus 4%, mostly too high (57)."}, "notes": ["The constants are the independent ones, in Voigt's notation, with x along a and y in the plane of a and b.", "The first three moduli are a polycrystal's, as Hill's means of Reuss's and Voigt's bounds, and they give the sound speeds and the Debye temperature. The hydrostatic bulk modulus is a single crystal's, in the limit of zero pressure. The minimum conductivity is Cahill's estimate of what vibrations alone would carry in the same solid fully disordered, at high temperature, and isn't the crystal's.", "An elastically stable crystal can still have unstable vibrations.", "The values leave out spin–orbit coupling.", "The remaining notes are on the crystal's structure and ground state.", "In an intermetallic compound, boride, carbide or silicide of a transition metal, the gap in r²SCAN can be too wide as well as too narrow.", "With spin–orbit coupling a gap in r²SCAN is usually too narrow, so it needn't be nearer the real one than the gap without."], "structure": {"cell": {"a": 4.513, "b": 9.075, "c": 6.421}, "sites": [["Y", "2a", 0, 0.1226, 0], ["Ta", "2a", 0, 0.6216, 0.0079], ["Pt", "2a", 0, 0.391, 0.2704], ["Pt", "2a", 0, 0.8526, 0.2345], ["Sn", "2a", 0, 0.1294, 0.4931], ["Sn", "2a", 0, 0.6254, 0.5202]], "relaxed_in": "r²SCAN", "starting_structure": "a calculated one from the Open Quantum Materials Database"}, "values": {"bulk_modulus_GPa": 133, "shear_modulus_GPa": 63.2, "young_modulus_GPa": 164, "poisson_ratio": 0.3, "elastically_stable": true, "elastic_constants_GPa": {"C11": 231, "C12": 85.4, "C13": 98.0, "C22": 209, "C23": 92.2, "C33": 212, "C44": 66.0, "C55": 70.7, "C66": 55.2}, "density_g_per_cm3": 11.3, "hydrostatic_bulk_modulus_GPa": 133, "bulk_modulus_bounds_GPa": [133, 134], "shear_modulus_bounds_GPa": [62.9, 63.4], "universal_anisotropy_index": 0.05, "bulk_over_shear_modulus": 2.11, "young_moduli_along_x_y_z_GPa": [174, 159, 153], "linear_compressibilities_along_x_y_z_per_TPa": [2.26, 2.77, 2.46], "longitudinal_sound_speed_km_per_s": 4.38, "transverse_sound_speed_km_per_s": 2.36, "mean_sound_speed_km_per_s": 2.64, "debye_temperature_K": 280, "minimum_lattice_thermal_conductivity_W_per_m_K": 0.65}, "ground_state": {"method": "r²SCAN", "program": "dft", "energy_above_hull_meV_per_atom": 0, "magnetic_order": "none"}, "run_times": {"this_property": ["r²SCAN relaxation in a fixed cell for the elastic constants, 7 runs (12 atoms, 210 k-points): from 25 s to 54 s (both of those: 5 steps) on 16 vCPUs, summing to 4.9 min."]}}